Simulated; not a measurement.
{"formula": "Ta2NiSe7", "space_group": "C2/m", "property": "Seebeck coefficient against doping and temperature", "of": {"carriers": "electrons"}, "method": {"name": "Boltzmann equation at a constant relaxation time, on r²SCAN's bands with spin–orbit coupling and without rVV10", "program": "The DFT code and BoltzTraP2 26.3.1", "known_error": "In our tests on six undoped semimetals at 300 K, it had the wrong sign in four, and missed the measured coefficients by 9 to 177 μV/K. In later tests with the DFT code on ScAs and WSi₂, whose bands overlap by over 1 eV, it had the right signs, and missed their small coefficients by up to 7 μV/K. Our only test on a doped crystal whose bands overlap by over 0.1 eV in r²SCAN was Cu₃SbSe₄, which is really a semiconductor, and there it missed measured coefficients by up to 340 μV/K. Our checks add no k-points between the lines that a note describes, so a value can occasionally be off by several times what they show, above all where many bands cross near an edge, as in a supercell."}, "notes": ["Each mass is that of one parabolic band with as many electrons and the same conductivity or Seebeck coefficient. Those are of the electrons alone, and count the undoped crystal's own among them.", "While one sign of carrier conducts, the coefficient depends on how the relaxation time changes with energy, and not on its length. The second set of values has scattering in proportion to the density of states, which in doped crystals missed measurements by more, nearly always falling short, and sometimes had the wrong sign. Among undoped semimetals it had the measured sign in CoSi, NbP, NbAs, TaAs and ScAs, but on r²SCAN's bands not in Fe₂VAl.", "Doping only moves the Fermi level in the static crystal's bands, which is crude at 10²¹ per cm³. Phonon drag and polarons are left out, and whether the crystal can be so doped or so heated isn't calculated."], "caution": "Some of these results are doubtful; see the notes after them.", "structure": {"cell": {"a": 13.997, "b": 3.495, "c": 18.633, "beta": 108.59}, "sites": [["Ni", "4i", 0.1896, 0, 0.2112], ["Ta", "4i", 0.2723, 0, 0.9106], ["Ta", "4i", 0.3477, 0, 0.6012], ["Se", "4i", 0.0223, 0, 0.4178], ["Se", "4i", 0.0668, 0, 0.2943], ["Se", "4i", 0.1353, 0, 0.9879], ["Se", "4i", 0.2394, 0, 0.7004], ["Se", "4i", 0.3002, 0, 0.4465], ["Se", "4i", 0.3429, 0, 0.1727], ["Se", "4i", 0.4161, 0, 0.8607]], "relaxed_in": "r²SCAN+rVV10", "starting_structure": "a calculated one from the Materials Project"}, "values": {"net_doping_per_cm3": [1e+18, 1e+19, 1e+20, 1e+21], "seebeck_coefficient_microvolt_per_K": {"300 K": [-6, -6, -7, -30], "600 K": [2, 2, -2, -34], "900 K": [6, 5, 0, -34]}, "seebeck_coefficient_with_scattering_by_density_of_states_microvolt_per_K": {"300 K": [-15, -16, -20, -21], "600 K": [-29, -29, -34, -24], "900 K": [-36, -36, -38, -21]}, "seebeck_coefficient_by_axis_microvolt_per_K": {"best conducting": {"300 K": [-20, -21, -22, -32], "600 K": [-20, -20, -25, -39], "900 K": [-20, -21, -26, -41]}, "second": {"300 K": [25, 25, 30, 56], "600 K": [60, 61, 65, 43], "900 K": [86, 86, 88, null]}, "third": {"300 K": [18, 19, 25, 43], "600 K": [45, 45, 52, 55], "900 K": [64, 64, 68, 44]}}, "conductivity_over_relaxation_time_1e18_per_ohm_m_s": {"300 K": [20, 20, 20, 28], "600 K": [21, 21, 21, 28], "900 K": [23, 23, 23, 28]}, "conductivity_over_relaxation_time_by_axis_1e18_per_ohm_m_s": {"best conducting": {"300 K": [40, 40, 42, 83], "600 K": [44, 44, 46, 80], "900 K": [50, 50, 51, 75]}, "second": {"300 K": [12, 12, 11, 1.5], "600 K": [12, 12, 11, 2.8], "900 K": [12, 11, 11, 5.0]}, "third": {"300 K": [7.3, 7.3, 6.9, 1.1], "600 K": [6.6, 6.6, 6.2, 1.7], "900 K": [6.2, 6.1, 5.8, 2.8]}}, "undoped_seebeck_coefficient_microvolt_per_K": {"300 K": -6, "600 K": 2, "900 K": 6}, "undoped_seebeck_coefficient_with_scattering_by_density_of_states_microvolt_per_K": {"300 K": -15, "600 K": -29, "900 K": -36}, "undoped_seebeck_coefficient_by_axis_microvolt_per_K": {"best conducting": {"300 K": -20, "600 K": -20, "900 K": -20}, "second": {"300 K": 25, "600 K": 60, "900 K": 85}, "third": {"300 K": 18, "600 K": 44, "900 K": 63}}, "undoped_conductivity_over_relaxation_time_1e18_per_ohm_m_s": {"300 K": 20, "600 K": 21, "900 K": 23}, "undoped_conductivity_over_relaxation_time_by_axis_1e18_per_ohm_m_s": {"best conducting": {"300 K": 40, "600 K": 44, "900 K": 50}, "second": {"300 K": 12, "600 K": 12, "900 K": 12}, "third": {"300 K": 7.3, "600 K": 6.6, "900 K": 6.2}}, "undoped_carriers_of_each_sign_per_cm3": {"300 K": 2.4e+20, "600 K": 2.9e+20, "900 K": 3.6e+20}, "fermi_level_above_the_conduction_band_bottom_eV": {"300 K": [0.13, 0.13, 0.15, 0.36], "600 K": [0.13, 0.13, 0.15, 0.35], "900 K": [0.14, 0.14, 0.16, 0.33]}, "conductivity_mass_in_electron_masses": {"300 K": [0.67, 0.68, 0.7, 1.0], "600 K": [0.77, 0.77, 0.79, 1.0], "900 K": [0.88, 0.88, 0.9, 1.2]}, "seebeck_mass_in_electron_masses": {"300 K": [0.85, 0.85, 0.82, 1.0], "600 K": [0.77, 0.77, 0.76, 0.73], "900 K": [0.75, 0.75, 0.75, 0.68]}, "highest_power_factor_over_relaxation_time_1e10_W_per_m_K2_s": {"300 K": 2.5, "600 K": 3.3, "900 K": 3.1}, "doping_at_that_power_factor_per_cm3": {"300 K": 1e+21, "600 K": 1e+21, "900 K": 1e+21}, "seebeck_coefficient_at_that_power_factor_microvolt_per_K": {"300 K": -30, "600 K": -34, "900 K": -34}, "overlap_of_these_bands_eV": 0.29}, "ground_state": {"method": "r²SCAN+rVV10", "program": "dft", "energy_above_hull_meV_per_atom": 10, "magnetic_order": "none"}, "notes_on_the_results": {"notes": ["The undoped crystal's own electrons and holes change the coefficient by 10 μV/K or more up to 10²⁰ per cm³ at 300 K, up to 10²⁰ at 600 K and up to 10²¹ at 900 K, and the second set's often at heavier doping and lower temperature too. Those values, of which some even have their sign reversed, hang on the overlap, and on giving electrons and holes the same relaxation time. r²SCAN can close a real gap. HSE06 gives these bands no gap.", "The bands have an overlap of 0.29 eV, against an overlap of 0.33 eV without spin–orbit coupling. A narrow gap or an overlap can change much with the method, and these results with it.", "The sums count the calculated bands' states within 1.2 eV of the band edges, with BoltzTraP2's limit on the Fermi function's argument (fd._FD_XMAX) set to 60. For the second set, our script finds the mean squared velocity at each energy in bins of 0.005 meV, on up to eight randomly shifted k-meshes.", "BoltzTraP2 interpolated the bands from 2,961 k-points that symmetry leaves distinct, and misses further points near the edges by about 1 meV. The crystal's lattice planes lie up to 17.7 Å apart, so each k-point near a band edge was put on a line of 16 across the zone, at right angles to those planes. As a check, the sums were repeated with lines of half as many, and with a Fourier series that is smoother from one line to the next, and on a coarser mesh of the interpolated bands, each time with other random shifts. That changes the given tables of Seebeck coefficients and conductivities by 5% or less, with a coefficient's size taken as at least 86 μV/K and at most 500. Any that it changes by over 5%, or doesn't give, is null, as is an axis's coefficient wherever its conductivity is. So is any mass or power factor that rests on one, or itself changes by over 10%, or whose best doping isn't settled.", "If the real crystal has a gap, even HSE06 may leave it too narrow or closed, since the structure was relaxed without one, which can move the bonds that set it.", "The undoped values hang on the overlap, and the coefficient above all on the assumption that electrons and holes have the same relaxation time. At 600 and 900 K the two sets disagree even in its sign, so the bands alone don't settle it.", "The values without an axis are for grains of all orientations side by side. In so low a symmetry the axes are the conductivity's principal ones, which are found anew at each doping and temperature. It can conduct under 5% as well along the second and along the third as it does at best, so the coefficient there is of little use, and a few carriers of the other sign can set it.", "The highest power factor is sought among the dopings of 10¹⁷ to 10²¹ per cm³ that give the coefficient the carriers' own sign, and leave the Fermi level within 0.5 eV of the overlap. At 300, 600 and 900 K it is still rising at one of those limits. At 300, 600 and 900 K its coefficient is under 100 μV/K in size, so the carriers' own conduction of heat would leave a poor thermoelectric."]}, "run_times": {"this_property": ["r²SCAN single point (20 atoms, 40 k-points): 40 s on 4 vCPUs (Intel Xeon).", "r²SCAN single point (20 atoms, 216 k-points): 32 s on 16 vCPUs (Intel Xeon).", "r²SCAN single point with band energies, 2 runs (20 atoms, 144 k-points): 37 s (bands at 24 k-points) and 71 s (bands at 177 k-points) on 16 vCPUs (Intel Xeon).", "r²SCAN+SOC single point with band energies, 7 runs (20 atoms, 144 k-points): from 2.0 min (bands at 87 k-points) to 5.2 min (bands at 118 k-points) on 16 vCPUs, summing to 24 min.", "r²SCAN+SOC single point with band energies, 19 runs (20 atoms, 144 k-points): from 3.8 min to 10 min (both of those: bands at 124 k-points) on 16 vCPUs (Intel Xeon), summing to 2.2 h.", "BoltzTraP2, band interpolation and Boltzmann transport, 3 runs (20 atoms, 18 bands, 2,961 irreducible k-points): 2.1 to 3.2 min each on 16 vCPUs, summing to 8.1 min.", "BoltzTraP2, band interpolation and Boltzmann transport (20 atoms, 18 bands, 1,493 irreducible k-points): 89 s on 4 vCPUs (AMD EPYC).", "Together these used 45 vCPU-hours."]}}